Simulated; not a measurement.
{"formula": "C12H6N2O9Re2", "space_group": "P-1", "property": "Bader charges", "method": {"name": "r²SCAN+rVV10, with Bader's analysis of the density", "program": "our DFT code", "known_error": "In our tests on over 100 crystals, our DFT code's and VASP's mean charges of an element differed by 0.01 e in the median, and by about 0.3 e at most, in perchlorates, where our DFT code's match a calculation with all the electrons."}, "notes": ["Sites are numbered by element in the order of the structure's list, and are given only where an element's atoms differ by 0.05 e or more.", "A Bader charge is not an oxidation state: in a salt it's usually smaller, and in an alloy it also counts how the atoms share the space.", "Our own script averages the atoms' charges, and gives any maximum of the density on a bond between two like atoms of a non-metal or metalloid to those atoms.", "The values leave out spin–orbit coupling.", "The remaining notes are on the crystal's structure and ground state.", "In a crystal of molecules, the gap in r²SCAN+rVV10 was typically 35 to 45% narrower than by G₀W₀ in our tests."], "values": {"mean_charges_e": {"Re": 1.21, "C": 0.81, "O": -1.19, "N": -1.28, "H": 0.19}, "charges_of_unlike_sites_e": {"C1": 0.92, "C2": 0.89, "C3": 0.85, "C4": 0.89, "C5": 0.92, "C6": 0.89, "C7": 0.92, "C8": 0.91, "C9": 0.93, "C10": 0.34, "C11": 0.91, "C12": 0.35, "H1": 0.48, "H2": 0.06, "H3": 0.05, "H4": 0.45, "H5": 0.04, "H6": 0.08}, "mean_basin_volumes_Å3": {"Re": 15.2, "C": 10.0, "O": 19.5, "N": 13.9, "H": 5.6}}, "structure": {"cell": {"a": 7.688, "b": 8.675, "c": 12.396, "alpha": 101.14, "beta": 90.19, "gamma": 100.89}, "sites": [["Re", "2i", 0.1063, 0.2355, 0.1673], ["Re", "2i", 0.2417, 0.1797, 0.3902], ["C", "2i", -0.0019, 0.1961, 0.4395], ["C", "2i", 0.0178, 0.6133, 0.7365], ["C", "2i", 0.0159, 0.2747, 0.0346], ["C", "2i", 0.0839, 0.9488, 0.8292], ["C", "2i", 0.1548, 0.9492, 0.3287], ["C", "2i", 0.2549, 0.0842, 0.0976], ["C", "2i", 0.3079, 0.4174, 0.4208], ["C", "2i", 0.3362, 0.1475, 0.5263], ["C", "2i", 0.3267, 0.432, 0.1641], ["C", "2i", 0.3901, 0.4123, 0.8442], ["C", "2i", 0.4663, 0.172, 0.3148], ["C", "2i", 0.4695, 0.6883, 0.1442], ["O", "2i", 0.041, 0.6995, 0.0455], ["O", "2i", 0.0892, 0.5263, 0.6796], ["O", "2i", 0.1003, 0.817, 0.2918], ["O", "2i", 0.1429, 0.794, 0.5351], ["O", "2i", 0.1909, 0.0617, 0.8307], ["O", "2i", 0.3405, -0.0056, 0.0594], ["O", "2i", 0.3469, 0.5541, 0.4349], ["O", "2i", 0.3971, 0.1268, 0.6061], ["O", "2i", 0.4043, 0.8293, 0.7311], ["N", "2i", 0.3079, 0.5823, 0.1673], ["N", "2i", 0.499, 0.4281, 0.1502], ["H", "2i", 0.1884, 0.6124, 0.1629], ["H", "2i", 0.3154, 0.3719, 0.7655], ["H", "2i", 0.2969, 0.4133, 0.9103], ["H", "2i", 0.4489, 0.6662, 0.8394], ["H", "2i", 0.4601, 0.7117, 0.061], ["H", "2i", 0.4928, 0.8017, 0.2024]], "relaxed_in": "r²SCAN+rVV10", "starting_structure": "a measured one from the Crystallography Open Database"}, "ground_state": {"method": "r²SCAN+rVV10", "program": "our DFT code", "energy_above_hull_meV_per_atom": 275, "magnetic_order": "none"}, "notes_on_the_results": {"notes": ["The basins leave out 3% of the cell, where the density is under 0.001 electrons per bohr³.", "The remaining notes are on the crystal's structure and ground state.", "Its volume ends 7% smaller than in the measured structure from which it began. The calculation leaves out thermal and zero-point expansion."]}, "run_times": {"this_property": ["Our DFT code, r²SCAN+rVV10 single point with Bader charges (62 atoms, 60 k-points): 74 s on 16 vCPUs (Intel Xeon)."]}}